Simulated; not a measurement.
{"formula": "ScPd6Al5", "space_group": "Cmmm", "property": "orbital make-up of the electronic states", "method": {"name": "r²SCAN, with Löwdin's projections of the states", "program": "our DFT code", "known_error": "In our tests on 61 crystals, our DFT code and VASP agreed within 0.05 eV on a centre and 1 point on a share nine times in ten, but another choice of orbitals often changes a share by 10 to 60% of itself, and typically moves a centre by 0.1 eV, or by 0.3 for an early metal's d and 0.7 for a metal's p."}, "notes": ["Our DFT code projects the states on free atoms' orbitals, made orthogonal by Löwdin's method, and our own script averages over energy, so counts and shares are approximate.", "A shell's centre is the mean energy of the middle 80% of its filled states, over all its element's atoms, and its marks are the means around their 10% and 90% points. Its count includes its share of the bonds, so a formally empty shell has one too.", "Energies are from the Fermi level, and states are counted down to −12 eV, or −17 for Sc 3d and Al 3p. A shell may have gaps between its marks, so its centre is a mean and needn't be a level. Weight in a distant band can pull a mark far out, and the centre too.", "Densities of states are of both spins, and are converged to about 5%, except beside narrow peaks and in dips. Those at the Fermi level are averaged over about 0.1 eV, so beside a steep edge they take in its tail.", "The rest of the states lies in shells that aren't named, such as most elements' outer s, or in no orbital, as between the atoms. Most metals' empty p shells aren't projected on, so their neighbours' counts and shares take in part of that weight.", "The d shell of Sc is wide enough to take in part of the neighbours' states, so its weight in the filled states and at the Fermi level can be too high."], "structure": {"cell": {"a": 4.374, "b": 13.081, "c": 6.208}, "sites": [["Sc", "2a", 0, 0, 0], ["Pd", "4l", 0, 0.5, 0.2607], ["Pd", "8n", 0, 0.1714, 0.2575], ["Al", "2d", 0, 0, 0.5], ["Al", "4i", 0, 0.3315, 0], ["Al", "4j", 0, 0.3368, 0.5]], "relaxed_in": "r²SCAN", "starting_structure": "a calculated one from the Alexandria database"}, "values": {"filled_shells": {"Sc 3d": {"electrons_per_atom": 1.7, "centre_eV": -3.13, "lower_mark_eV": -6.0, "upper_mark_eV": -0.4}, "Pd 4d": {"electrons_per_atom": 9.3, "centre_eV": -4.03, "lower_mark_eV": -5.7, "upper_mark_eV": -2.4}, "Al 3p": {"electrons_per_atom": 2.2, "centre_eV": -4.02, "lower_mark_eV": -7.6, "upper_mark_eV": -0.7}}, "states_at_the_fermi_level_per_eV_per_atom": 0.34, "mean_states_per_eV_per_atom_in_ranges_from_the_fermi_level": {"−1.5 to 0 eV": 0.4, "−0.3 to 0 eV": 0.34, "0 to 0.3 eV": 0.35, "0 to 1.5 eV": 0.32}, "shares_at_the_fermi_level_percent": {"Al 3p": 39, "Pd 4d": 29, "Sc 3d": 14, "the rest": 19}, "states_at_the_fermi_level_per_eV_per_atom_of_its_element": {"Sc 3d": 0.56, "Pd 4d": 0.2, "Al 3p": 0.32}}, "ground_state": {"method": "r²SCAN", "program": "our DFT code", "energy_above_hull_meV_per_atom": 33, "magnetic_order": "none"}, "notes_on_the_results": {"notes": ["Within 1.5 eV of the Fermi level the density of states, per eV and atom and averaged over about 0.1 eV, is highest (0.57) at −0.95 eV. It stays above half of that from −1.33 to +0.62 eV. Within 1.5 eV of the Fermi level it is lowest (0.17) at the lower end of that range."]}, "run_times": {"this_property": ["Our DFT code, r²SCAN single point with density of states (12 atoms, 486 k-points, 2,816-point k-mesh for the density of states): 66 s on 16 vCPUs (Intel Xeon)."]}}